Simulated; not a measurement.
{"formula": "C13H8Cl2N6O2", "space_group": "P-1", "property": "refractive index and optical absorption", "method": {"name": "r²SCAN+rVV10 by independent particles, moved to HSE06's gap, without excitons, local fields, phonons or spin–orbit coupling", "program": "dft", "known_error": "In our tests on three crystals of molecules or rare-gas atoms the refractive index was 6 to 9% too high, partly because their relaxed cells are denser than the measured ones."}, "notes": ["Local fields, which are strong in a molecule or a molecular ion, would lower the index most along its bonds, and can halve the birefringence, though they hardly changed a carbonate's.", "The onsets rest on HSE06's gap, which is too narrow in such crystals, and leave out excitons, which lower a real edge and so take back much of that error, or reverse it. In our two tests, that gap lay 0.3 and 0.4 eV above the measured edge of absorption."], "caution": "Some of these results are doubtful; see the notes after them.", "values": {"refractive_index_at_long_wavelengths": 1.89, "electronic_permittivity": 3.57, "refractive_index_at_589_nm": 2.01, "refractive_index_at_589_nm_by_polarisation": {"at 23° from b": 1.6, "at 7° from c": 2.16, "at 27° from a": 2.2}, "birefringence_at_long_wavelengths": 0.491, "birefringence_at_589_nm": 0.606, "abbe_number": null, "onset_of_direct_absorption_at_1_per_μm_eV": 2.69, "onset_above_band_gap_eV": 0.03, "onset_of_direct_absorption_at_10_per_μm_eV": 2.71, "direct_absorption_at_589_nm_per_μm": 0, "efficiency_of_an_ideal_solar_cell_0.5_μm_thick_by_direct_absorption_percent": 7.5}, "structure": {"cell": {"a": 6.268, "b": 7.369, "c": 14.882, "alpha": 95.07, "beta": 97.23, "gamma": 90.49}, "sites": [["C", "2i", 0.0477, 0.1407, 0.4122], ["C", "2i", 0.0233, 0.2525, 0.9462], ["C", "2i", 0.0791, 0.7572, 0.8757], ["C", "2i", 0.096, 0.6608, 0.4386], ["C", "2i", 0.1175, 0.2881, 0.5634], ["C", "2i", 0.1159, 0.3238, 0.1066], ["C", "2i", 0.1734, 0.8219, 0.039], ["C", "2i", 0.164, 0.8032, 0.5911], ["C", "2i", 0.1897, 0.1875, 0.4902], ["C", "2i", 0.1665, 0.3262, 0.018], ["C", "2i", 0.2225, 0.8267, 0.9514], ["C", "2i", 0.237, 0.7054, 0.5171], ["C", "2i", 0.2962, 0.8438, 0.7593], ["H", "2i", 0.0041, 0.71, 0.7403], ["H", "2i", 0.1016, 0.0584, 0.3556], ["H", "2i", 0.1509, 0.5851, 0.3804], ["H", "2i", 0.2869, 0.8771, 0.096], ["H", "2i", 0.317, 0.3883, 0.0073], ["H", "2i", 0.3537, 0.1418, 0.4942], ["H", "2i", 0.3736, 0.8861, 0.9396], ["H", "2i", 0.4023, 0.6621, 0.5218], ["O", "2i", 0.2418, 0.4045, 0.258], ["O", "2i", 0.4256, 0.4927, 0.1559], ["N", "2i", 0.1234, 0.7657, 0.788], ["N", "2i", 0.2703, 0.4122, 0.1772], ["N", "2i", 0.3113, 0.8543, 0.6697], ["N", "2i", 0.4037, 0.0295, 0.255], ["N", "2i", 0.4742, 0.9166, 0.8069], ["N", "2i", 0.504, 0.9349, 0.6635], ["Cl", "2i", 0.0876, 0.2572, 0.8368], ["Cl", "2i", 0.2999, 0.3551, 0.6581]], "relaxed_in": "r²SCAN+rVV10", "starting_structure": "a measured one from the Crystallography Open Database"}, "ground_state": {"method": "r²SCAN+rVV10", "program": "dft", "energy_above_hull_meV_per_atom": 430, "magnetic_order": "none"}, "notes_on_the_results": {"notes": ["Every transition is moved up by 0.74 eV, which makes the least direct gap 2.69 eV, as in HSE06. The band gap in HSE06 is 2.66 eV, and without phonons nothing is absorbed between the two.", "The transition across r²SCAN+rVV10's least direct gap, at Γ, is weak: its Kane energy 2|p|²/m is 0.32 eV, as a mean over polarisations. The first transition at that point whose mean Kane energy is 1 eV or more lies 1.63 eV higher. But absorption is strong just above that gap, so the transition across the least direct gap doesn't describe the edge.", "Some polarisation reaches 1 per μm at 2.69 eV, but from 3.86 to 4.02 eV none does, and only at 4.21 eV do they all. The first polarisation lies at 27° from a and the last at 18° from b, 80° apart. In between, the strongest absorption falls back to 0.00 per μm, at 3.16 eV.", "Up to 10 eV, the mean ε₂, smoothed by 0.1 eV, has 6 peaks, of which the lowest in energy and the most prominent are 1.9 at 2.9 eV, 4.8 at 4.4 eV, 4.2 at 5.3 eV and 3.2 at 6.1 eV.", "The mean index rises by 0.2038 from 656 to 486 nm, for an Abbe number of 4.9, which doesn't count, since the crystal absorbs at or near those wavelengths.", "Sunlight (AM1.5G) offers 4.4 mA/cm² above the band gap of 2.66 eV, of which a film 500 nm thick on a mirror, with no reflection at its front, absorbs 3.5. With only the radiative loss of a perfect absorber with that gap, a film's efficiency would be 7.5%.", "A weaker band lies below the main absorption, and the onset at 1 per μm may be either's.", "The remaining notes are on the crystal's structure and ground state.", "Its volume ends 7% smaller than in the measured structure from which it began. The calculation leaves out thermal and zero-point expansion.", "In our tests on crystals of molecules, so narrow a gap in r²SCAN+rVV10 was typically 25 to 40% narrower than HSE06's, which may itself be too narrow."]}, "run_times": {"this_property": ["HSE06 single point with band energies (62 atoms, 18 k-points, bands at 7 k-points): 97 s on 32 vCPUs (Intel Xeon).", "r²SCAN+rVV10 single point with independent-particle optics (62 atoms, 32 k-points, 16-point k-mesh for the optics, 274 bands, k·p interpolation between the k-points): 89 s on 16 vCPUs (Intel Xeon).", "r²SCAN+rVV10 single point with independent-particle optics (62 atoms, 32 k-points, 1 k-point for the optics, 82 empty bands): 68 s on 16 vCPUs (Intel Xeon).", "Together these used 94 vCPU-minutes."]}}